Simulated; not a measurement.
{"formula": "YScNiZn", "space_group": "F-43m", "property": "optical response and colour of a metal", "method": {"name": "r²SCAN", "program": "dft", "known_error": "In our tests on 21 metals, its reflectance near 633 nm missed the measured one by 4 percentage points in the median, but by 19 to 28 in copper, TiN and AuAl₂, and in an earlier test by 38 in VN."}, "notes": ["The spectrum is that of independent particles, without local fields or spin–orbit coupling. The free electrons' damping isn't calculated, but taken as 0.1 eV. The transitions between bands are smeared by 0.1 eV, and their lifetimes, which would smooth peaks and dips, are left out.", "A reflectance is a flat surface's at normal incidence, and the colour is that of its mirror reflection in daylight. They and ε are means over polarisations. The film is free-standing and has that mean ε, and the sunlight is AM1.5G. The sphere is far smaller than the wavelength, and a value for a range is a mean over photon energy. The dip is the lowest clear local minimum from 390 to 750 nm, and its place is only rough.", "The lowest plasmon is taken as the first energy at which ε₁ rises through zero with an ε₂ under 2, or under 5 if that zero is sharp. The strongest peak of energy loss can lie far higher. Over 8 eV ε₁ often grazes zero, so the plasmon can be many eV wide, and another zero could have counted. Its energy hasn't been tested against measurement."], "structure": {"cell": {"a": 6.714}, "sites": [["Y", "4a", 0, 0, 0], ["Sc", "4b", 0.5, 0.5, 0.5], ["Ni", "4c", 0.25, 0.25, 0.25], ["Zn", "4d", 0.75, 0.75, 0.75]], "relaxed_in": "r²SCAN", "starting_structure": "a calculated one from the Alexandria database"}, "values": {"unscreened_plasma_energy_of_free_electrons_eV": 4.27, "lowest_plasmon_eV": 12.98, "interband_onset_eV": null, "reflectance_percent": {"450 nm": 46, "550 nm": 40, "633 nm": 40, "650 nm": 40}, "permittivity_at_633_nm": {"ε1": 1.1, "ε2": 9.8}, "dip_in_reflectance": {"wavelength_nm": 580, "reflectance_percent": 39}, "interband_ε2": {"0.5 eV": 111, "0.75 eV": 32, "1 eV": 13, "1.25 eV": 7.3, "1.5 eV": 6.6, "2 eV": 9.6, "3 eV": 6.6, "5 eV": 6.0}, "colour_CIELAB": {"L*": 70, "a*": -1, "b*": -5, "C*": 5}, "sunlight_absorbed_by_an_opaque_piece_percent": 42, "daylight_through_a_10_nm_film_percent": 38, "absorption_of_a_small_sphere_in_water_um2_per_um3": {"400 to 700 nm": 22, "700 to 1350 nm": 11}, "mean_interband_ε2_from_800_to_2500_nm": 25}, "ground_state": {"method": "r²SCAN", "program": "dft", "energy_above_hull_meV_per_atom": 84, "magnetic_order": "none"}, "notes_on_the_results": {"notes": ["The mean ε₁ first rises through zero at 1.81 eV, but with an ε₂ of 9.4 that is too damped to count as a plasmon. The lowest zero that is sharp, or has little loss, is the plasmon at 12.98 eV.", "Up to 8 eV, the mean ε₂ of the transitions between bands has local peaks of 14 at 2.5 eV and 14 at 3.9 eV. It is already over 1 at 0.3 eV, the lowest energy that is looked at, so no onset is given. A clear window, in which it stays under 1 just above the plasmon, is looked for only where the plasmon lies under 5 eV.", "Between 0.5 and 5 eV, a small sphere of it in water absorbs with its most prominent peak at 2.88 eV, where its cross-section for each volume is 36 μm² per μm³ and ε is −0.60 + 7.3i. By 5 eV that cross-section has risen further, to 88. The sphere's plasmon needs ε₁ near −3.5 and a small ε₂."]}, "run_times": {"this_property": ["r²SCAN single point with independent-particle optics (4 atoms, 9×9×9 k-mesh, 65 bands, k·p interpolation between the k-points): 15 s on 4 vCPUs (AMD EPYC)."]}}